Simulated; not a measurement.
{"formula": "Na2BaCoV2O8", "space_group": "P-3", "property": "magnetic ground state among collinear orders", "method": {"name": "r²SCAN+U (U = 2.3 eV on Co and 1 eV on V)", "program": "dft", "known_error": "On oxides and halides with a U in our tests, it told rightly whether a magnet has a net moment or is an antiferromagnet in 158 of 184, missed measured ordered moments by 0.3 μB on average, and gave an order to 10 of 11 that really have none. Its competing phases and elements may have used one too. Put on one zero, their energies agreed within 0.13 meV per atom in nine of ten, but about one magnetic run in fifty ended in another state."}, "notes": ["The moments are spins alone, and a site's is that within a sphere whose radius is about 0.4 of its atom's shortest bond.", "In our tests on oxides, the gap in r²SCAN with a U missed measured ones by 0.5 eV on average, and was about as often too wide as too narrow.", "With a U, an order of the d orbitals can distort a crystal far more than it really does."], "caution": "Some of these results are doubtful; see the notes after them.", "structure": {"cell": {"a": 5.519, "c": 7.058}, "sites": [["Na", "2d", "1/3", "2/3", 0.3329], ["Ba", "1a", 0, 0, 0], ["Co", "1b", 0, 0, 0.5], ["V", "2d", "1/3", "2/3", 0.7634], ["O", "2d", "1/3", "2/3", 0.002], ["O", "6g", 0.1017, 0.3381, 0.6792]], "relaxed_in": "r²SCAN+U (U = 2.3 eV on Co and 1 eV on V)", "starting_structure": "a measured one from the Crystallography Open Database"}, "values": {"magnetic_order": "ferromagnetic", "kind_of_order_is_decided_in_this_method": false, "net_moment_μB_per_formula_unit": 3.0, "magnetisation_T": 0.19, "site_moments_μB": {"Co": 2.62, "V": 0.04}, "list_of_orders": [{"order": "parallel spins", "energy_meV_per_magnetic_atom": 0}, {"order": "spins opposed in none of the Co–Co pairs at 5.52 Å and all at 7.06 Å", "energy_meV_per_magnetic_atom": 0.0}, {"order": "spins opposed in 2/3 of the Co–Co pairs at 5.52 Å and none at 7.06 Å", "energy_meV_per_magnetic_atom": 0.9}, {"order": "spins opposed in 2/3 of the Co–Co pairs at 5.52 Å and all at 7.06 Å", "energy_meV_per_magnetic_atom": 1.0}]}, "measured": ["Measured on Na2BaCo(VO4)2 (P-3m1): ordered moment 2.2 μB (for Co, 0.3 K, neutron powder diffraction)."], "ground_state": {"method": "r²SCAN+U", "program": "dft", "energy_above_hull_meV_per_atom": 0}, "notes_on_the_results": {"notes": ["By their coarse meshes of k-points, the list's energies can be several meV off.", "The crystal's relaxation began in space group P-3m1 with 14 atoms in the primitive cell, and didn't keep that symmetry.", "The magnetic order is undecided, since the lowest states are too close to rank with confidence. One of them has opposed spins and no net moment, and the values are for another.", "This is the lowest state found from five collinear starts. The list's distances and energies, per Co, are from rougher runs with fewer k-points, on the structure relaxed from parallel spins. With the full k-points, and relaxed only where that promised a gain, the best other state lies within 0.1 meV per Co of it. The gap depends on the order: in r²SCAN+U and on the same k-points, another state, with opposed spins and no net moment, has a gap that is 0.06 eV wider. In the rougher runs, an opposed order at +0.9 meV per Co has a gap in r²SCAN+U that is 0.29 eV wider than parallel spins'. The list leaves out the state without moments, which lies at +2389.", "The electrons with a U may settle in several states, and this is the lowest that a search found in this cell. The orbitals with a U have less symmetry than the starting structure, and the atoms were free to follow. A run that starts from free atoms' orbitals, with high parallel spins, ends instead in a metal. That lies 58 meV per atom above the lowest state that a search of the orbitals finds, with both on a starting guess that a learned potential had relaxed and DFT hadn't."]}}